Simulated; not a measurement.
{"formula": "FeTh2Se5", "space_group": "C2/c", "property": "magnetic ordering temperature, exchange couplings and magnons", "method": {"name": "r²SCAN linear response, with a classical Monte Carlo", "program": "The DFT code and UppASD 6.0.2", "known_error": "On insulators it came within a fifth of the measured ordering temperature for 10 of 16 in our first test, but within a quarter for only 3 of 11 in a second, where it gave 0.5 to 5 times the measured one."}, "notes": ["The spins are turned slightly, with all the electrons free to relax, and the energy is mapped on E = −Σ J e·e over pairs of unit vectors, so a positive J favours parallel spins.", "The magnons are from linear spin-wave theory without anisotropy.", "The response is on a k-mesh of 90 points, with 172 empty bands and a smearing of 0.05 eV.", "The Curie–Weiss temperature is much rougher than an ordering temperature, and can have the wrong sign where couplings compete.", "A coupling's neighbours are the number of such pairs that an atom of its first site has, on average.", "With the same couplings, quantum spins S would have mean-field and Curie–Weiss temperatures (S + 1)/S times as large as these classical ones.", "For Cr, Mn, Fe and Ni, r²SCAN's couplings are about 1.1 to 1.7 times too strong (judging by Alaei et al., arXiv:2504.15764). Classical spins order too low, which partly hides that in the temperature.", "The values leave out spin–orbit coupling.", "The remaining notes are on the crystal's structure and ground state.", "r²SCAN can choose the wrong magnetic order, or give one to a crystal that really has none."], "caution": "The crystal's structure or ground state is in some doubt; see the notes after the results.", "structure": {"cell": {"a": 15.696, "b": 6.742, "c": 7.523, "beta": 97.34}, "sites": [["Fe", "4c", 0.25, 0.25, 0], ["Th", "8f", 0.1067, 0.219, 0.5821], ["Se", "4e", 0, 0.0785, 0.25], ["Se", "8f", 0.0908, 0.3773, 0.9327], ["Se", "8f", 0.2206, 0.0771, 0.312]], "relaxed_in": "r²SCAN", "starting_structure": "a calculated one from the Materials Project"}, "values": {"neel_temperature_K": 143, "mean_field_temperature_K": 217, "curie_weiss_temperature_K": -200, "model_keeps_the_order": true, "magnon_bandwidth_meV": 32, "fastest_magnon_speed_km_per_s": 18, "slowest_magnon_speed_km_per_s": 9.6, "mean_spins_with_what_they_induce_μB": {"Fe": 3.83}, "chief_couplings": [{"pair": "Fe–Fe", "distance_Å": 5.05, "neighbours": 4, "spins": "opposed", "J_meV": -12.1}, {"pair": "Fe–Fe", "distance_Å": 6.74, "neighbours": 2, "spins": "parallel", "J_meV": -0.47}, {"pair": "Fe–Fe", "distance_Å": 7.52, "neighbours": 2, "spins": "parallel", "J_meV": 1.1}, {"pair": "Fe–Fe", "distance_Å": 8.26, "neighbours": 2, "spins": "opposed", "J_meV": -2.6}, {"pair": "Fe–Fe", "distance_Å": 10.1, "neighbours": 4, "spins": "parallel", "J_meV": 0.7}]}, "ground_state": {"method": "r²SCAN", "program": "dft", "energy_above_hull_meV_per_atom": 28, "magnetic_order": "antiferromagnetic"}, "notes_on_the_results": {"notes": ["In this calculation it is an insulator.", "All of one atom's couplings add up to: Fe +56.1 meV. In such a sum each counts as positive where it favours this order. The model fades them out between 7 and 14 Å, and each sum is of the faded ones, though the chief couplings are given whole. In the model, parallel spins lie 54 meV per spin above this order, with the structure held.", "In the model this order is stable against every small turn, so no spiral, canting or other order lies lower.", "The remaining notes are on the crystal's structure and ground state.", "Without a U, the gap in r²SCAN of a compound with moments on an open d shell can be several times too narrow."]}, "run_times": {"this_property": ["r²SCAN single point (16 atoms, 48 k-points, spin-polarised, light settings): 14 s on 16 vCPUs (AMD EPYC).", "r²SCAN single point with exchange couplings (16 atoms, 90 k-points, spin-polarised): 11 min on 16 vCPUs (AMD EPYC).", "UppASD, classical Heisenberg Monte Carlo temperature scan with the model's ground state and spin waves (2 spins and 52 couplings per cell, supercells of some thousands of spins): 18 s on 16 vCPUs (Intel Xeon).", "Together these used 3.1 vCPU-hours."]}}